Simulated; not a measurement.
{"formula": "Ba2ZnSi2O7", "space_group": "C2/c", "property": "electric field gradients and quadrupole couplings", "method": {"name": "r²SCAN", "program": "dft", "known_error": "In our tests on 74 crystals, 83 quadrupole couplings of various elements lay typically 10% from the measured ones, and within 25% four times in five, though small ones can be far off."}, "notes": ["The gradients are for atoms at rest. Vzz is the tensor's principal value of largest size. A coupling is the size of eQVzz/h, for the isotope's tabulated quadrupole moment Q (Stone, IAEA, INDC(NDS)-0833, 2021). A site's number counts its element's sites in the structure's order.", "The remaining notes are on the crystal's structure and ground state.", "The gap in r²SCAN is typically 20 to 30% too narrow, by our tests."], "caution": "Some of these results are doubtful; see the notes after them.", "values": {"sites": {"Ba": {"Vzz_1e21_V_per_m2": -5.75, "asymmetry": 0.75, "isotope": "137Ba", "quadrupole_coupling_size_MHz": 32.8, "highest_NQR_line_MHz": 17.9}, "Zn": {"Vzz_1e21_V_per_m2": -3.71, "asymmetry": 0.65, "Vzz_axis": "at 41° to its shortest bond (to O)", "isotope": "67Zn", "quadrupole_coupling_size_MHz": 10.9, "highest_NQR_line_MHz": 3.07}, "Si": {"Vzz_1e21_V_per_m2": 3.52, "asymmetry": 0.63}, "O1": {"Vzz_1e21_V_per_m2": 6.95, "asymmetry": 0.1, "isotope": "17O", "quadrupole_coupling_size_MHz": 4.3, "highest_NQR_line_MHz": 1.29}, "O2": {"Vzz_1e21_V_per_m2": 4.72, "asymmetry": 0.78, "isotope": "17O", "quadrupole_coupling_size_MHz": 2.92, "highest_NQR_line_MHz": 0.801}, "O3": {"Vzz_1e21_V_per_m2": 4.09, "asymmetry": 0.19, "isotope": "17O", "quadrupole_coupling_size_MHz": 2.53, "highest_NQR_line_MHz": 0.755}, "O4": {"Vzz_1e21_V_per_m2": 4.52, "asymmetry": 0.86, "isotope": "17O", "quadrupole_coupling_size_MHz": 2.79, "highest_NQR_line_MHz": 0.756}}}, "structure": {"cell": {"a": 8.44, "b": 10.74, "c": 8.447, "beta": 111.06}, "sites": [["Ba", "8f", 0.2263, 0.0424, 0.4737], ["Zn", "4e", 0, 0.7416, 0.25], ["Si", "8f", 0.1141, 0.2817, 0.1371], ["O", "4e", 0, 0.3333, 0.25], ["O", "8f", 0.0285, 0.3524, 0.9555], ["O", "8f", 0.1093, 0.1323, 0.1322], ["O", "8f", 0.199, 0.1573, 0.7649]], "relaxed_in": "r²SCAN", "starting_structure": "a measured one from the Crystallography Open Database"}, "ground_state": {"method": "r²SCAN", "program": "dft", "energy_above_hull_meV_per_atom": 0, "magnetic_order": "none"}, "notes_on_the_results": {"notes": ["Where the asymmetry is near 1, Vzz's sign and axis say little."]}, "run_times": {"this_property": ["r²SCAN single point with electric field gradients (24 atoms, 120 k-points): 8 s on 16 vCPUs (AMD EPYC)."]}}